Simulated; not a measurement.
{"formula": "Gd2MgCrO6", "space_group": "P-1", "property": "orbital make-up of the electronic states", "method": {"name": "r²SCAN+U (U = 1 eV on Cr), with Löwdin's projections of the states", "program": "our DFT code", "known_error": "In our tests on eleven compounds of Cr to Ni, VASP's U, which acts on other orbitals than our DFT code's, gave the d states 1 to 9 points more of the valence edge, in one made the lowest empty state another band's, and moved the d states' centre up by up to 0.4 eV and the anion's p down by up to 0.6 in the five where those were compared, while another choice of orbitals often changes a share by 10 to 60% of itself."}, "notes": ["Our DFT code projects the states on free atoms' orbitals, made orthogonal by Löwdin's method, and our own script averages over energy, so counts and shares are approximate.", "A shell's centre is the mean energy of the middle 80% of its filled states, over all its element's atoms, and its marks are the means around their 10% and 90% points. Its count includes its share of the bonds, so a formally empty shell has one too.", "What a shell has below the lowest energy that is counted, as in the 2s bands of N, O and F, is left out, so its count can be short.", "r²SCAN puts Gd's filled 4f states about 3 eV too high, and its empty ones too low.", "Energies are from the valence-band top, and states are counted down to −12 eV. A shell may have gaps between its marks, so its centre is a mean and needn't be a level. Weight in a distant band can pull a mark far out, and the centre too.", "The U lowers the filled states of the shell that it acts on and raises the empty ones, so these figures depend on its size.", "The shares of the highest filled and the lowest empty state are means over any states that are degenerate with them. Those within 0.3 eV can differ, since a flatter band nearby can outweigh that state.", "The rest of the states lies in shells that aren't named, such as most elements' outer s, or in no orbital, as between the atoms. Most metals' empty p shells aren't projected on, so their neighbours' counts and shares take in part of that weight.", "The d shell of Gd is wide enough to take in part of the neighbours' states, so its weight in the filled states can be too high.", "These states are calculated without spin–orbit coupling, which would split Gd 4f.", "The remaining notes are on the crystal's structure and ground state.", "In our tests on oxides, the gap in r²SCAN with a U missed measured ones by 0.5 eV on average, and was about as often too wide as too narrow.", "r²SCAN+U can choose the wrong magnetic order, or give one to a crystal that really has none."], "caution": "The crystal's structure or ground state is in some doubt; see the notes after the results.", "values": {"filled_shells": {"Gd 5d": {"electrons_per_atom": 1.2, "centre_eV": -3.22, "lower_mark_eV": -4.9, "upper_mark_eV": -1.2}, "Gd 4f": {"electrons_per_atom": 7.1, "centre_eV": -3.16, "lower_mark_eV": -3.5, "upper_mark_eV": -2.6}, "Cr 3d": {"electrons_per_atom": 3.9, "centre_eV": -3.09, "lower_mark_eV": -5.1, "upper_mark_eV": -0.2}, "O 2p": {"electrons_per_atom": 5.0, "centre_eV": -2.71, "lower_mark_eV": -4.7, "upper_mark_eV": -1.0}}, "shares_within_0.3_eV_of_the_valence_band_top_percent": {"Cr 3d": 49, "O 2p": 43, "Gd 5d": 4, "Gd 4f": 1, "the rest": 4}, "shares_within_0.3_eV_of_the_conduction_band_bottom_percent": {"Cr 3d": 67, "O 2p": 25, "Gd 5d": 3, "the rest": 4}, "shares_of_the_highest_filled_state_percent": {"Cr 3d": 47, "O 2p": 45, "Gd 5d": 4, "Gd 4f": 1, "the rest": 3}, "shares_of_the_lowest_empty_state_percent": {"Cr 3d": 71, "O 2p": 20, "Gd 5d": 5, "the rest": 4}}, "structure": {"cell": {"a": 5.345, "b": 5.385, "c": 5.399, "alpha": 119.4, "beta": 90.47, "gamma": 119.25}, "sites": [["Gd", "2i", 0.232, 0.4834, 0.7299], ["Mg", "1a", 0, 0, 0], ["Cr", "1f", 0.5, 0, 0.5], ["O", "2i", 0.198, 0.0002, 0.3187], ["O", "2i", 0.2023, 0.5088, 0.3125], ["O", "2i", 0.3638, 0.094, 0.8387]], "relaxed_in": "r²SCAN+U (U = 1 eV on Cr)", "starting_structure": "a calculated one from the Alexandria database"}, "ground_state": {"method": "r²SCAN+U", "program": "our DFT code", "energy_above_hull_meV_per_atom": 32, "magnetic_order": "antiferromagnetic", "kind_of_order_is_decided_in_this_method": false}, "notes_on_the_results": {"notes": ["The remaining notes are on the crystal's structure and ground state.", "The magnetic order is undecided, since the lowest states are too close to rank with confidence.", "The gap depends on the order: in r²SCAN+U and on the same k-points, another state, with a net moment of 16.0 μB per formula unit, has a gap that is 0.31 eV narrower.", "The electrons with a U may settle in several states, and this is the lowest that a search found in this cell."]}, "run_times": {"this_property": ["Our DFT code, r²SCAN+U single point with density of states (20 atoms, 168 k-points, 1,008-point k-mesh for the density of states, spin-polarised): 3.7 min on 16 vCPUs (Intel Xeon)."]}}